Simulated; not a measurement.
{"formula": "C3H8NO6PZn", "space_group": "P2_1/c", "property": "band gap", "method": {"name": "HSE06, without phonons or spin–orbit coupling, but for the values that name the coupling", "program": "dft"}, "notes": ["HSE06's band edges were sought on its k-mesh, at points where the ground state's bands lie at or near their edges, and where its own levels pointed to a narrower gap. So a place that symmetry doesn't fix is usually taken from those bands, and is only rough.", "Coordinates of k are in the reciprocal axes of the conventional cell."], "structure": {"cell": {"a": 9.252, "b": 5.082, "c": 15.151, "beta": 93.9}, "sites": [["N", "4e", 0.2058, 0.1831, 0.318], ["H", "4e", 0.0664, 0.2017, 0.0173], ["H", "4e", 0.0901, 0.0006, 0.8659], ["H", "4e", 0.1609, 0.0158, 0.4831], ["H", "4e", 0.1787, 0.2495, 0.2544], ["H", "4e", 0.207, -0.0188, 0.3174], ["H", "4e", 0.2481, 0.1743, 0.9929], ["H", "4e", 0.3091, 0.2439, 0.3375], ["H", "4e", 0.4627, 0.7336, 0.5101], ["Zn", "4e", 0.3441, 0.6578, 0.1682], ["C", "4e", 0.047, 0.6608, 0.1488], ["C", "4e", 0.0985, 0.2121, 0.8777], ["C", "4e", 0.1463, 0.2272, 0.4734], ["P", "4e", 0.4742, 0.659, 0.3667], ["O", "4e", 0.0488, 0.0574, 0.6854], ["O", "4e", 0.1569, 0.7074, 0.6275], ["O", "4e", 0.3515, 0.7057, 0.2963], ["O", "4e", 0.384, 0.2112, 0.6529], ["O", "4e", 0.4115, 0.7224, 0.9526], ["O", "4e", 0.5014, 0.6398, 0.6173]], "relaxed_in": "r²SCAN+rVV10", "starting_structure": "a measured one from the Crystallography Open Database"}, "values": {"band_gap_eV": 6.78, "gap_type": "indirect", "valence_top_at": "near k = (0.48, 0.42, 0.07)", "conduction_bottom_at": "Γ", "least_direct_gap_eV": 6.84, "least_direct_gap_at": "Γ", "band_gap_with_spin_orbit_eV": 6.77}, "ground_state": {"method": "r²SCAN+rVV10", "program": "dft", "energy_above_hull_meV_per_atom": 78, "band_gap_eV": 5.44, "magnetic_order": "none"}, "notes_on_the_results": {"notes": ["The gap with spin–orbit coupling is HSE06's, less the 0.01 eV that the coupling takes from the gap in r²SCAN on this structure."], "on_the_method": {"known_error": "In our tests on 19 crystals other than halides to which it gave over 6 eV, HSE06 missed the measured gap, mostly an edge of absorption, by 0.65 eV on average, and was usually too narrow."}}, "run_times": {"this_property": ["HSE06 single point with band energies (80 atoms, 8 k-points, bands at 5 k-points): 32 s on 32 vCPUs (AMD EPYC).", "r²SCAN single point, 2 runs (80 atoms): 9 s (16 k-points) and 20 s (60 k-points) on 16 vCPUs (AMD EPYC).", "r²SCAN single point with band energies, 2 runs (80 atoms, 16 k-points): 23 s (bands at 27 k-points) and 28 s (bands at 43 k-points) on 16 vCPUs (AMD EPYC).", "r²SCAN+SOC single point with band energies (80 atoms, 16 k-points, with a search for the band edges over many further k-points): 34 s on 16 vCPUs (AMD EPYC).", "Together these used 47 vCPU-minutes.", "Of these, the runs added for a study of the band edges with spin–orbit coupling (methods run: r²SCAN, r²SCAN+SOC) used 30 vCPU-minutes.", "A calculation may also rest on runs that weren't added for it."]}}